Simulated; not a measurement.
{"formula": "K2Ca6Si4O15", "space_group": "P2/c", "property": "refractive index and optical absorption", "method": {"name": "r²SCAN by independent particles, moved to HSE06's gap, without excitons, local fields, phonons or spin–orbit coupling", "program": "dft", "known_error": "In our tests on 54 crystals with direct gaps over 1.2 eV, it missed the refractive index measured below the gap by 3% on average, while Abbe numbers were about a quarter too high, and absorption near the edge was often only half the measured."}, "notes": ["The onsets share the error of HSE06's gap. In our tests on 19 crystals other than halides to which it gave over 6 eV, HSE06 missed the measured gap, mostly an edge of absorption, by 0.65 eV on average, and was usually too narrow.", "The remaining notes are on the crystal's structure and ground state.", "The gap in r²SCAN is typically 20 to 30% too narrow, by our tests."], "structure": {"cell": {"a": 7.381, "b": 5.544, "c": 17.156, "beta": 90.33}, "sites": [["K", "4g", 0.0265, 0.2474, 0.417], ["Ca", "2e", 0, 0.7034, 0.25], ["Ca", "2f", 0.5, 0.6505, 0.25], ["Ca", "4g", 0.2455, 0.261, 0.5909], ["Ca", "4g", 0.4898, 0.2342, 0.4194], ["Si", "4g", 0.2241, 0.2114, 0.2369], ["Si", "4g", 0.2673, 0.2492, 0.9341], ["O", "2e", 0, 0.2574, 0.25], ["O", "4g", 0.0726, 0.252, 0.8876], ["O", "4g", 0.2464, 0.072, 0.7156], ["O", "4g", 0.2751, 0.0256, 0.9979], ["O", "4g", 0.2732, 0.3903, 0.1646], ["O", "4g", 0.2935, 0.4937, 0.9867], ["O", "4g", 0.3224, 0.3141, 0.3129], ["O", "4g", 0.4473, 0.2075, 0.8806]], "relaxed_in": "r²SCAN", "starting_structure": "a calculated one from the Open Quantum Materials Database"}, "values": {"refractive_index_at_long_wavelengths": 1.68, "electronic_permittivity": 2.84, "refractive_index_at_589_nm": 1.7, "birefringence_at_long_wavelengths": 0.007, "birefringence_at_589_nm": 0.007, "abbe_number": 62, "onset_of_direct_absorption_at_1_per_μm_eV": 7.09, "onset_above_band_gap_eV": 0.43, "onset_of_direct_absorption_at_10_per_μm_eV": 7.68, "direct_absorption_at_589_nm_per_μm": 0, "efficiency_of_an_ideal_solar_cell_0.5_μm_thick_by_direct_absorption_percent": 0.0}, "ground_state": {"method": "r²SCAN", "program": "dft", "energy_above_hull_meV_per_atom": 0, "magnetic_order": "none"}, "notes_on_the_results": {"notes": ["Every transition is moved up by 1.00 eV, which makes the least direct gap 6.66 eV, as in HSE06. That is also its band gap.", "The transition across r²SCAN's least direct gap, at Γ, is forbidden or nearly so: its Kane energy 2|p|²/m is under 0.01 eV. The first transition at that point whose mean Kane energy is 1 eV or more lies 0.83 eV higher.", "Direct absorption that is under 1 per μm, but can still matter in a thick piece, begins at the least direct gap of 6.66 eV.", "Some polarisation reaches 1 per μm at 7.01 eV, and at 7.39 eV all of them do, a spread of 0.38 eV. The first polarisation lies at 35° from c and the last at 37° from a, 89° apart.", "Up to 14 eV, the mean ε₂, smoothed by 0.1 eV, has a peak of 3.8 at 9.8 eV."]}, "run_times": {"this_property": ["HSE06 single point with band energies (54 atoms, 8 k-points, bands at 6 k-points): 54 s on 16 vCPUs (AMD EPYC).", "r²SCAN single point with independent-particle optics (54 atoms, 24 k-points, 12-point k-mesh for the optics, 408 bands, k·p interpolation between the k-points): 88 s on 16 vCPUs (AMD EPYC).", "r²SCAN single point with independent-particle optics (54 atoms, 24 k-points, 1 k-point for the optics, 167 empty bands): 37 s on 16 vCPUs (AMD EPYC).", "Together these used 48 vCPU-minutes."]}}